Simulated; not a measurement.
{"formula": "AgCuHgSnS4", "space_group": "I-4", "property": "Seebeck coefficient against doping and temperature", "of": {"carriers": "holes"}, "method": {"name": "Boltzmann equation at a constant relaxation time, on r²SCAN's bands with spin–orbit coupling", "program": "The DFT code and BoltzTraP2 26.3.1", "known_error": "In our tests on six undoped semimetals at 300 K, it had the wrong sign in four, and missed the measured coefficients by 9 to 177 μV/K. In later tests with the DFT code on ScAs and WSi₂, whose bands overlap by over 1 eV, it had the right signs, and missed their small coefficients by up to 7 μV/K. In our tests on 18 doped crystals with gaps under 1 eV in r²SCAN, it missed 76 measured coefficients by 24 μV/K in the median, and nine in ten by under 100."}, "notes": ["BoltzTraP2 interpolated the bands from 196 k-points that symmetry leaves distinct, and misses further points near the edges by about 2 meV.", "The undoped values hang on the gap, and the coefficient above all on the assumption that electrons and holes have the same relaxation time.", "Each mass is that of one parabolic band with as many holes and the same conductivity or Seebeck coefficient. Those are of the holes alone, and count the undoped crystal's own among them.", "The values without an axis are for grains of all orientations side by side.", "While one sign of carrier conducts, the coefficient depends on how the relaxation time changes with energy, and not on its length. The second set of values has scattering in proportion to the density of states, which in doped crystals missed measurements by more, nearly always falling short, and sometimes had the wrong sign.", "Doping only moves the Fermi level in the static crystal's bands, which is crude at 10²¹ per cm³. Phonon drag and polarons are left out, and whether the crystal can be so doped or so heated isn't calculated.", "The remaining notes are on the crystal's structure and ground state.", "r²SCAN puts Cu's and Ag's filled d levels too high, so such a compound's gap is typically 0.6 to 1.1 eV too narrow, and can close."], "caution": "Some of these results are doubtful; see the notes after them.", "values": {"net_doping_per_cm3": [1e+18, 1e+19, 1e+20, 1e+21], "seebeck_coefficient_microvolt_per_K": {"300 K": [-47, 194, 208, 74], "600 K": [-54, 18, 255, 130], "900 K": [-51, -25, 190, 166]}, "seebeck_coefficient_with_scattering_by_density_of_states_microvolt_per_K": {"300 K": [-37, -104, -180, 39], "600 K": [-24, -37, -115, -30], "900 K": [-24, -29, -68, -117]}, "seebeck_coefficient_by_axis_microvolt_per_K": {"a": {"300 K": [-46, 192, 206, 76], "600 K": [-51, 22, 257, 133], "900 K": [-47, -21, 197, 170]}, "c": {"300 K": [-51, 200, 211, 70], "600 K": [-60, 10, 251, 123], "900 K": [-57, -34, 177, 158]}}, "conductivity_over_relaxation_time_1e18_per_ohm_m_s": {"300 K": [0.4, 0.4, 2.6, 26], "600 K": [1.5, 1.3, 2.8, 24], "900 K": [3.1, 2.9, 3.4, 21]}, "conductivity_over_relaxation_time_by_axis_1e18_per_ohm_m_s": {"a": {"300 K": [0.41, 0.41, 2.6, 26], "600 K": [1.5, 1.3, 2.8, 24], "900 K": [3.1, 2.9, 3.4, 22]}, "c": {"300 K": [0.38, 0.39, 2.6, 25], "600 K": [1.5, 1.3, 2.7, 23], "900 K": [3.2, 3.0, 3.3, 20]}}, "undoped_seebeck_coefficient_microvolt_per_K": {"300 K": -73, "600 K": -60, "900 K": -53}, "undoped_seebeck_coefficient_with_scattering_by_density_of_states_microvolt_per_K": {"300 K": -25, "600 K": -23, "900 K": -24}, "undoped_seebeck_coefficient_by_axis_microvolt_per_K": {"a": {"300 K": -71, "600 K": -57, "900 K": -50}, "c": {"300 K": -77, "600 K": -65, "900 K": -59}}, "undoped_conductivity_over_relaxation_time_1e18_per_ohm_m_s": {"300 K": 0.46, "600 K": 1.5, "900 K": 3.2}, "undoped_conductivity_over_relaxation_time_by_axis_1e18_per_ohm_m_s": {"a": {"300 K": 0.47, "600 K": 1.5, "900 K": 3.1}, "c": {"300 K": 0.45, "600 K": 1.6, "900 K": 3.2}}, "undoped_carriers_of_each_sign_per_cm3": {"300 K": 1.1e+18, "600 K": 6.5e+18, "900 K": 1.8e+19}, "fermi_level_below_the_valence_band_top_eV": {"300 K": [-0.08, -0.03, 0.04, 0.17], "600 K": [-0.16, -0.13, -0.02, 0.15], "900 K": [-0.23, -0.21, -0.1, 0.12]}, "conductivity_mass_in_electron_masses": {"300 K": [1.1, 1.1, 1.1, 1.1], "600 K": [1.1, 1.1, 1.1, 1.2], "900 K": [1.2, 1.2, 1.2, 1.3]}, "seebeck_mass_in_electron_masses": {"300 K": [2.1, 2.1, 2.3, 2.6], "600 K": [2.4, 2.4, 2.4, 2.5], "900 K": [2.4, 2.4, 2.4, 2.4]}, "highest_power_factor_over_relaxation_time_1e10_W_per_m_K2_s": {"300 K": 15, "600 K": 41, "900 K": 59}, "doping_at_that_power_factor_per_cm3": {"300 K": 5e+20, "600 K": 9e+20, "900 K": 1e+21}, "seebeck_coefficient_at_that_power_factor_microvolt_per_K": {"300 K": 113, "600 K": 140, "900 K": 166}, "gap_of_these_bands_eV": 0.01}, "structure": {"cell": {"a": 5.737, "c": 11.142}, "sites": [["Ag", "2a", 0, 0, 0], ["Cu", "2b", 0, 0, 0.5], ["Hg", "2c", 0, 0.5, 0.25], ["Sn", "2d", 0, 0.5, 0.75], ["S", "8g", 0.2199, 0.2426, 0.6176]], "relaxed_in": "r²SCAN", "starting_structure": "a calculated one from the Open Quantum Materials Database"}, "ground_state": {"method": "r²SCAN", "program": "dft", "energy_above_hull_meV_per_atom": 2, "magnetic_order": "none"}, "notes_on_the_results": {"notes": ["The undoped crystal's own electrons and holes change the coefficient by 10 μV/K or more up to 10¹⁹ per cm³ at 300 K, up to 10²⁰ at 600 K and up to 10²⁰ at 900 K, and the second set's often at heavier doping and lower temperature too. Those values, of which some even have their sign reversed, hang on the gap, and on giving electrons and holes the same relaxation time. r²SCAN usually makes a gap too narrow. HSE06 gives these bands a gap of 0.72 eV.", "The bands have a gap of 0.01 eV, against a gap or overlap of under 0.05 eV without spin–orbit coupling. A narrow gap or an overlap can change much with the method, and these results with it.", "Within 0.3 eV of their top, the valence bands have maxima at Γ (one valley), at Γ (one valley, 0.05 eV lower) and at Γ (one valley, 0.09 eV lower).", "If the real crystal has a gap, even HSE06 may leave it too narrow or closed, since the structure was relaxed without one, which can move the bonds that set it.", "The highest power factor is sought among the dopings of 10¹⁷ to 10²¹ per cm³ that give the coefficient the carriers' own sign, and leave the Fermi level within 0.5 eV of the gap. At 900 K it is still rising at one of those limits."]}, "run_times": {"this_property": ["r²SCAN+SOC single point with band energies, 4 runs (8 atoms, 300 k-points): from 15 s (bands at 34 k-points) to 40 s (bands at 99 k-points) on 16 vCPUs (AMD EPYC), summing to 1.8 min.", "BoltzTraP2, band interpolation and Boltzmann transport (8 atoms, 10 bands, 196 irreducible k-points): 11 s on 4 vCPUs (AMD EPYC).", "BoltzTraP2, band interpolation and search for valleys (8 atoms, 10 bands, 196 irreducible k-points): 14 s on 4 vCPUs (AMD EPYC).", "Together these used 31 vCPU-minutes."]}}